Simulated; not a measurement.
{"formula": "Zr6C2ON3", "space_group": "C2/m", "property": "orbital make-up of the electronic states", "method": {"name": "r²SCAN, with Löwdin's projections of the states", "program": "our DFT code", "known_error": "In our tests on 61 crystals, our DFT code and VASP agreed within 0.05 eV on a centre and 1 point on a share nine times in ten, but another choice of orbitals often changes a share by 10 to 60% of itself, and typically moves a centre by 0.1 eV, or by 0.3 for an early metal's d and 0.7 for a metal's p."}, "notes": ["Our DFT code projects the states on free atoms' orbitals, made orthogonal by Löwdin's method, and our own script averages over energy, so counts and shares are approximate.", "A shell's centre is the mean energy of the middle 80% of its filled states, over all its element's atoms, and its marks are the means around their 10% and 90% points. Its count includes its share of the bonds, so a formally empty shell has one too.", "What a shell has below the lowest energy that is counted, as in the 2s bands of N, O and F, is left out, so its count can be short.", "Energies are from the Fermi level, and states are counted down to −12 eV. A shell may have gaps between its marks, so its centre is a mean and needn't be a level. Weight in a distant band can pull a mark far out, and the centre too.", "Densities of states are of both spins, and are converged to about 5%, except beside narrow peaks and in dips. Those at the Fermi level are averaged over about 0.1 eV, so beside a steep edge they take in its tail.", "The rest of the states lies in shells that aren't named, such as most elements' outer s, or in no orbital, as between the atoms. Most metals' empty p shells aren't projected on, so their neighbours' counts and shares take in part of that weight."], "structure": {"cell": {"a": 5.683, "b": 9.845, "c": 5.671, "beta": 109.68}, "sites": [["Zr", "4i", 0.2637, 0, 0.7412], ["Zr", "8j", 0.243, 0.3261, 0.7519], ["C", "4g", 0, 0.3343, 0], ["O", "2a", 0, 0, 0], ["N", "2d", 0, 0.5, 0.5], ["N", "4h", 0, 0.1676, 0.5]], "relaxed_in": "r²SCAN", "starting_structure": "a calculated one from the Alexandria database"}, "values": {"filled_shells": {"Zr 4d": {"electrons_per_atom": 2.6, "centre_eV": -4.06, "lower_mark_eV": -7.8, "upper_mark_eV": -0.7}, "C 2p": {"electrons_per_atom": 3.3, "centre_eV": -3.73, "lower_mark_eV": -5.4, "upper_mark_eV": -2.6}, "O 2p": {"electrons_per_atom": 5.0, "centre_eV": -6.58, "lower_mark_eV": -7.3, "upper_mark_eV": -4.6}, "N 2p": {"electrons_per_atom": 4.1, "centre_eV": -5.14, "lower_mark_eV": -6.3, "upper_mark_eV": -3.4}}, "states_at_the_fermi_level_per_eV_per_atom": 0.23, "mean_states_per_eV_per_atom_in_ranges_from_the_fermi_level": {"−1.5 to 0 eV": 0.22, "−0.3 to 0 eV": 0.24, "0 to 0.3 eV": 0.24, "0 to 1.5 eV": 0.35}, "shares_at_the_fermi_level_percent": {"Zr 4d": 81, "N 2p": 8, "C 2p": 5, "O 2p": 2, "the rest": 3}, "states_at_the_fermi_level_per_eV_per_atom_of_its_element": {"Zr 4d": 0.38, "C 2p": 0.072, "O 2p": 0.063, "N 2p": 0.076}}, "ground_state": {"method": "r²SCAN", "program": "our DFT code", "energy_above_hull_meV_per_atom": 11, "magnetic_order": "none"}, "notes_on_the_results": {"notes": ["Within 1.5 eV of the Fermi level the density of states, per eV and atom and averaged over about 0.1 eV, is highest (0.45) at the upper end of that range. Within 1.5 eV of the Fermi level it is lowest (0.14) at the lower end of that range."]}, "run_times": {"this_property": ["Our DFT code, r²SCAN single point with density of states (12 atoms, 448 k-points, 2,352-point k-mesh for the density of states): 41 s on 16 vCPUs (AMD EPYC)."]}}